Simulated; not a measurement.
{"fragment": "PF2", "formula": "PF2", "face": "MnP-type RhSi(011)", "about": "Part of a network of reactions for the thermal atomic layer deposition of RhSi on itself. The slab was cut from the crystal at rev-vdW-DF2's lattice (a = 5.570, b = 3.107, c = 6.393 Å), and is 7.0 Å thick, with its lowest 50% of atoms held and Si outermost. In rev-vdW-DF2 it had the lowest surface energy of 38 endings of 9 low-index faces that aren't polar, each in its smallest cell, at chemical potentials midway between those of the film's equilibria with its two neighbouring solids. In rev-vdW-DF2's tests of this slab with Cl, CO and an adatom, a finer k-mesh than the energies' moved an energy of adsorption by up to 0.02 eV (1.2%), and more held layers by 0.05 eV (3.8%), where the percentages are of those energies' mean size. The film is taken to be this form of the crystal, though it may grow in another, or be amorphous.", "method": "Plane-wave PAW DFT. rev-vdW-DF2 made the structures and vibrations, from starts that learned potentials proposed, and r²SCAN+rVV10, optB88-vdW and RPBE are single points on those structures. optB88-vdW is close kin to rev-vdW-DF2, so their agreement shows little, and RPBE has no dispersion, so it binds large fragments too weakly. A star marks what is adsorbed. Each fragment is alone in its cell on a clean face, where a film that grows is crowded and rough. Energies are electronic, with no zero-point energy unless they say so. The slab is Rh48Si48, with its lowest 48 atoms held, in a cell of 1.58 nm² by 22.5 Å, with a dipole correction. Its k-mesh is 2×2 shifted for structures and 2×2 shifted for energies, which are extrapolated from a Gaussian smearing of 0.2 eV. Each energy had a search for lower electronic states. rev-vdW-DF2's also tested for a magnet, and the other methods have spin only where it found one. Free molecules and solids were relaxed in rev-vdW-DF2 too, in cells and meshes of their own, and each method has one cutoff for them and the slab. Atoms count as bonded within 1.22 times the sum of their covalent radii plus 0.1 Å, and hollows of different stacking aren't told apart. Wavenumbers are with the slab held still, so by the reduced mass the stretch of a bond to one of its atoms is too low, by up to about half where that atom is much the lighter.", "search": "The learned potential PET-MAD relaxed 112 starts, which were made by docking it at random sites. It then tried 64 changes to the lowest. Another learned potential relaxed 144 more starts. DFT relaxed 4 of the proposed structures.", "known_errors": ["Against 9 binding energies of H, O and small molecules on Ru, Rh and Ir, derived from measurements, the mean absolute error was 0.33 eV (29% of the mean size) in rev-vdW-DF2, 0.49 (43%) in r²SCAN+rVV10, 0.33 (29%) in optB88-vdW and 0.29 (25%) in RPBE. In rev-vdW-DF2, all of them were too strong. RPBE's error is mostly that of NH₃ and two alkanes, which it binds too weakly or not at all. In rev-vdW-DF2, 7 differences between them of over 0.2 eV (0.61 on average) were 25% off, and 100% had the right sign. So rev-vdW-DF2 missed our pass mark (0.2 eV and 25%, with differences under 50% off and 85% right in sign). Trends between faces are barely tested. No measured case had a halogen, a precursor or a large ligand, or was on Mo or a compound.", "A random 75 early fragments were searched again, about three times as hard and from another seed. In rev-vdW-DF2 that found a state over 0.1 eV lower (3% of a mean formation energy) in 6 of them, by at most 0.8 eV. The larger ones among them had had about 50 to 65 starts on PET-MAD, where later ones have 112."], "first_starts_that_became_something_else_on_PET-MAD": {"PF* + F*": 33, "2 F* + P*": 2}, "formation_energy_eV": {"reaction": "2 HF(g) + PH3(g) → PF2* + 2.5 H2(g)", "rev-vdW-DF2": -1.83, "r²SCAN+rVV10": -1.96, "optB88-vdW": -1.9, "RPBE": -1.02, "range": "0.94 eV, 56% of their mean size (0.13 eV without RPBE)", "signs": "agree"}, "in_rev-vdW-DF2": {"bonded": "P to 2 Rh", "bonds_to_the_slab_Å": {"P2–Rh(s)": [2.23, 2.25]}, "own_bonds_Å": {"F1–P2": 1.6, "P2–F3": 1.6}, "bader_charge_e": 0.04, "bader_charges_e": {"F1": -0.8, "P2": 1.63, "F3": -0.8}, "work_function_eV": {"clean": 4.84, "with_it": 4.92}, "d_band_centre_of_the_bonded_atoms_when_clean_eV": -2.06, "largest_move_of_a_slab_atom_Å": 0.31, "wavenumbers_cm-1": "54 107 122 193 216 307 395 764 790", "poses_and_their_eV_above_it_on_the_structures_mesh": [["P to 2 Rh", 0.0], ["P to 2 Rh and 1 Si", 0.25], ["P to 1 Rh and 1 Si", 0.38], ["P to 1 Rh and 1 Si", 0.41]], "structure_Å": "F1 0.00 0.00 2.41; P2 -0.62 -1.03 1.35; F3 -0.81 -2.23 2.39; Rh(s) 0.62 -1.41 -0.49; Rh(s) -1.97 -0.40 -0.31"}, "run_times": ["a search for a fragment's poses with the learned potential PET-MAD (99 atoms): 774 s on 16 vCPUs (AMD EPYC).", "relaxations with a learned potential, and not DFT (99 atoms): 22 s on one shared H100.", "rev-vdW-DF2 relaxation of a slab, 5 runs (96 to 99 atoms): 34 to 135 s each on 16 vCPUs (AMD EPYC).", "rev-vdW-DF2 single point on a slab, with a search for lower electronic states, 3 runs (96 to 99 atoms): 20 to 286 s each on 16 vCPUs (AMD EPYC).", "r²SCAN+rVV10 single point on a slab, with a search for lower electronic states, 2 runs (96 to 99 atoms): 98 to 184 s each on 16 vCPUs (AMD EPYC).", "optB88-vdW single point on a slab, with a search for lower electronic states, 2 runs (96 to 99 atoms): 34 to 46 s each on 16 vCPUs (AMD EPYC).", "RPBE single point on a slab, with a search for lower electronic states, 2 runs (96 to 99 atoms): 19 to 24 s each on 16 vCPUs (AMD EPYC).", "rev-vdW-DF2 force constants of an adsorbate by finite differences in the DFT code (99 atoms): 409 s on 16 vCPUs (AMD EPYC)."]}